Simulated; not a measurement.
{"formula": "CaSiO3", "space_group": "Pm-3m", "property": "band gap", "method": {"name": "HSE06, without phonons or spin–orbit coupling, but for the values that name the coupling", "program": "dft"}, "caution": "The crystal's structure or ground state is in some doubt; see the notes after the results.", "structure": {"cell": {"a": 3.571}, "sites": [["Ca", "1a", 0, 0, 0], ["Si", "1b", 0.5, 0.5, 0.5], ["O", "3c", 0, 0.5, 0.5]], "relaxed_in": "r²SCAN", "starting_structure": "a calculated one from the Materials Project"}, "values": {"band_gap_eV": 5.85, "gap_type": "indirect", "valence_top_at": "R", "conduction_bottom_at": "Γ", "least_direct_gap_eV": 6.93, "least_direct_gap_at": "Γ", "band_gap_with_spin_orbit_eV": 5.84}, "ground_state": {"method": "r²SCAN", "program": "dft", "energy_above_hull_meV_per_atom": 195, "band_gap_eV": 4.89, "magnetic_order": "none"}, "notes_on_the_results": {"notes": ["The gap with spin–orbit coupling is HSE06's, less the 0.01 eV that the coupling takes from the gap in r²SCAN on this structure.", "The remaining notes are on the crystal's structure and ground state.", "The crystal lies 195 meV per atom above another structure of this formula, a measured one (COD 9005777) in space group P-1."], "on_the_method": {"known_error": "In our tests on crystals other than halides to which it gave 4 to 6 eV, HSE06 missed 14 measured band gaps by 0.4 eV on average, nearly always too narrow, and 28 edges of absorption by as much, either way."}}, "run_times": {"this_property": ["HSE06 single point with band energies (5 atoms, 108 k-points, bands at 1 k-point): 4 s on 16 vCPUs (AMD EPYC).", "r²SCAN+SOC single point with band energies (5 atoms, 256 k-points, with a search for the band edges over many further k-points): 6 s on 4 vCPUs (AMD EPYC).", "Together these used 88 vCPU-seconds.", "Of these, the runs added for a study of the band edges with spin–orbit coupling (methods run: r²SCAN+SOC) used 24 vCPU-seconds.", "A calculation may also rest on runs that weren't added for it."]}}